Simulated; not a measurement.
{"formula": "Rb2CuVS4", "space_group": "Fddd", "property": "band gap", "method": {"name": "HSE06, without phonons or spin–orbit coupling, but for the values that name the coupling", "program": "dft", "known_error": "In our tests on nine compounds of Cu with an early transition metal, HSE06 was usually too wide, by 0.3 eV on average, and in two such oxides of Ag it was within 0.25."}, "notes": ["HSE06's band edges were sought on its k-mesh, at points where the ground state's bands lie at or near their edges, and where its own levels pointed to a narrower gap. So a place that symmetry doesn't fix is usually taken from those bands, and is only rough.", "Coordinates of k are in the reciprocal axes of the conventional cell."], "structure": {"origin_choice": 2, "cell": {"a": 5.405, "b": 13.221, "c": 23.186}, "sites": [["Rb", "16g", 0.125, 0.125, 0.4462], ["Cu", "8a", 0.125, 0.125, 0.125], ["V", "8b", 0.125, 0.125, 0.625], ["S", "32h", 0.1073, 0.2801, 0.9286]], "relaxed_in": "r²SCAN+rVV10", "starting_structure": "a measured one from the Crystallography Open Database"}, "values": {"band_gap_eV": 2.32, "gap_type": "indirect", "valence_top_at": "near k = (0.51, 0, 0.26)", "conduction_bottom_at": "near k = (0, 0, 0.5)", "least_direct_gap_eV": 2.59, "least_direct_gap_at": "near k = (0.47, 0, 0)", "band_gap_with_spin_orbit_eV": 2.32}, "ground_state": {"method": "r²SCAN+rVV10", "program": "dft", "energy_above_hull_meV_per_atom": 0, "band_gap_eV": 1.45, "magnetic_order": "none"}, "notes_on_the_results": {"notes": ["Spin–orbit coupling doesn't change the gap in r²SCAN on this structure, and so is taken not to change HSE06's."]}, "run_times": {"this_property": ["HSE06 single point with band energies (16 atoms, 40 k-points, bands at 3 k-points): 44 s on 32 vCPUs (AMD EPYC).", "r²SCAN single point (16 atoms, 20 k-points): 7 s on 4 vCPUs (AMD EPYC).", "r²SCAN single point (16 atoms, 160 k-points): 9 s on 16 vCPUs (AMD EPYC).", "r²SCAN single point with band energies (16 atoms, 20 k-points, bands at 44 k-points): 10 s on 16 vCPUs (AMD EPYC).", "r²SCAN single point with band energies, 3 runs (16 atoms, 20 k-points): from 7 s (bands at 7 k-points) to 11 s (bands at 29 k-points) on 4 vCPUs (AMD EPYC), summing to 25 s.", "r²SCAN+SOC single point with band energies (16 atoms, 20 k-points, with a search for the band edges over many further k-points): 18 s on 16 vCPUs (AMD EPYC).", "Together these used 35 vCPU-minutes.", "Of these, the runs added for a study of the band edges with spin–orbit coupling (methods run: r²SCAN, r²SCAN+SOC) used 12 vCPU-minutes.", "A calculation may also rest on runs that weren't added for it."]}}